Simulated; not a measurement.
{"formula": "RbWOBr4", "space_group": "C2/m", "property": "refractive index and optical absorption", "method": {"name": "r²SCAN+U+rVV10 by independent particles, moved to HSE06's gap, without excitons, local fields, phonons or spin–orbit coupling", "program": "dft", "known_error": "We have no test on magnets, and in our tests on 54 other crystals with direct gaps over 1.2 eV, it missed the refractive index measured below the gap by 3% on average."}, "notes": ["In a magnet one shift for all transitions is crude, and those within an ion's own shell, which colour many such crystals, are missing. Local fields would lower the index and the absorption most for light polarised perpendicular to its layers. In our tests on four layered semiconductors, that index less the one within the layers was 0.2 to 0.6 too high, so a large birefringence may be half the real one, and a small one many times too small or of the wrong sign. If p, d or f levels of W form a band edge, spin–orbit coupling mixes them, which can brighten a weak or forbidden transition, though not one that parity forbids, and can shrink the spread between polarisations.", "Spin–orbit coupling, which is left out, may change the gap and this spectrum.", "The onsets share the error of HSE06's gap. In our one test on a magnet of a 4d or 5d metal HSE06's gap was about 2 eV wider than the measured one, and in 44 magnetic insulators of 3d metals it missed by 0.7 eV on average.", "The remaining notes are on the crystal's structure and ground state.", "The magnetic orders were compared without spin–orbit coupling, which is strong on W, and can change which is lowest.", "r²SCAN+U+rVV10 can choose the wrong magnetic order, or give one to a crystal that really has none.", "A U can give moments to a compound with one d electron that really has none, as it does the metal SrVO₃, and VO₂, whose ions really pair."], "caution": "The crystal's structure or ground state is in some doubt; see the notes after the results.", "structure": {"cell": {"a": 13.301, "b": 3.795, "c": 8.024, "beta": 108.61}, "sites": [["Rb", "2a", 0, 0, 0], ["W", "2d", 0, 0.5, 0.5], ["O", "2c", 0, 0, 0.5], ["Br", "4i", 0.3532, 0, 0.2039], ["Br", "4i", 0.3611, 0, 0.6536]], "relaxed_in": "r²SCAN+U+rVV10 (U = 3 eV on W)", "starting_structure": "a calculated one, made by putting other elements into a structure from the Materials Project or the Crystallography Open Database and relaxing it with the learned potential PET-OMat"}, "values": {"refractive_index_at_long_wavelengths": 2.32, "electronic_permittivity": 5.36, "refractive_index_at_589_nm": 2.61, "refractive_index_at_589_nm_by_polarisation": {"at 29° from c": 2.17, "at 10° from a": 2.34, "along b": 3.2}, "birefringence_at_long_wavelengths": 0.089, "birefringence_at_589_nm": 1.024, "abbe_number": null, "onset_of_direct_absorption_at_1_per_μm_eV": 1.54, "onset_above_band_gap_eV": 0.38, "onset_of_direct_absorption_at_10_per_μm_eV": 2.25, "direct_absorption_at_589_nm_per_μm": 6.6, "efficiency_of_an_ideal_solar_cell_0.5_μm_thick_by_direct_absorption_percent": 24.2}, "ground_state": {"method": "r²SCAN+U+rVV10", "program": "dft", "energy_above_hull_meV_per_atom": 15, "magnetic_order": "antiferromagnetic"}, "notes_on_the_results": {"notes": ["Every transition is moved down by 0.03 eV, which makes the least direct gap 1.21 eV, as in HSE06. The band gap in HSE06 is 1.16 eV, and without phonons nothing is absorbed between the two.", "The transition across r²SCAN+U+rVV10's least direct gap is forbidden or nearly so: its Kane energy 2|p|²/m is under 0.01 eV. No transition at that point up to 3.0 eV higher has a mean Kane energy of 1 eV.", "Direct absorption that is under 1 per μm, but can still matter in a thick piece, begins at the least direct gap of 1.21 eV.", "Some polarisation reaches 1 per μm at 1.41 eV, and at 1.56 eV all of them do, a spread of 0.14 eV. The first polarisation lies along b and the last along b, 0° apart. In between, the strongest absorption falls back to 1.3 per μm, at 1.53 eV.", "Up to 8 eV, the mean ε₂, smoothed by 0.1 eV, has peaks of 5.1 at 2.5 eV, 3.4 at 3.0 eV, 3.5 at 5.1 eV and 3.6 at 6.4 eV.", "Light of 589 nm lies above the direct gap, so the index there is the real part of a complex one, which we haven't tested and which can change fast with the wavelength. The mean index doesn't rise from 656 nm to 486, where it is 2.52 and 2.25, so it has no Abbe number.", "Sunlight (AM1.5G) offers 41.9 mA/cm² above the band gap of 1.16 eV, of which a film 500 nm thick on a mirror, with no reflection at its front, absorbs 30.6 by direct transitions. With only the radiative loss of a perfect absorber with that gap, a film's efficiency would be 24.2%.", "The remaining notes are on the crystal's structure and ground state.", "The gap in r²SCAN+U+rVV10 may be too narrow, but a U on Mo or W can also open a gap in a crystal that is really a metal."]}, "run_times": {"this_property": ["HSE06 single point with band energies, 2 runs (14 atoms, 24 k-points, bands at 4 k-points, spin-polarised): 28 to 32 s each on 16 vCPUs (AMD EPYC).", "PBEsol+U single point, 2 runs (14 atoms, 12 k-points, spin-polarised): 7 s each on 4 vCPUs (AMD EPYC).", "PBEsol+U search for the lowest filling of the orbitals (14 atoms, 12 k-points, spin-polarised, light settings): 33 s on 4 vCPUs (AMD EPYC).", "r²SCAN+U+rVV10 single point with independent-particle optics (14 atoms, 120 k-points, 60-point k-mesh for the optics, 136 bands, k·p interpolation between the k-points, spin-polarised): 57 s on 16 vCPUs (AMD EPYC).", "r²SCAN+U+rVV10 single point with independent-particle optics (14 atoms, 120 k-points, 1 k-point for the optics, 32 empty bands, spin-polarised): 41 s on 16 vCPUs (AMD EPYC).", "Together these used 45 vCPU-minutes."]}}